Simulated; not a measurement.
{"formula": "MoNiSi", "space_group": "Pnma", "property": "relaxed structure and formation energy", "method": {"name": "r²SCAN", "program": "dft", "known_error": "On alloys and other crystals with few anions or none in our tests, it missed measured formation enthalpies by 0.05 eV per atom and volumes by 1.5% on average. Its competing phases and elements may have used any of our builds. Put on one zero, their energies agreed within 0.13 meV per atom in nine of ten, but about one magnetic run in fifty ended in another state."}, "notes": ["A learned potential took the relaxation's first steps, and DFT finished it. No distortion of lower symmetry was looked for, except any that an order of spins or orbitals brings, so the crystal may be unstable against one.", "The hull is built from a list of measured and predicted phases of these elements, in the same method. Most of those were relaxed by a learned potential and then loosely by DFT, which in a few left the potential's cell as it was.", "In our tests the cohesive energies of 22 transition metals missed by 0.4 eV per atom on average, and a compound carries its elements' errors in proportion.", "The states at the Fermi level are averaged over about 0.1 eV.", "The formation energy is relative to bcc Mo, ferromagnetic fcc Ni and diamond Si."], "structure": {"cell": {"a": 6.008, "b": 3.581, "c": 7.001}, "sites": [["Mo", "4c", 0.0214, 0.25, 0.17], ["Ni", "4c", 0.1512, 0.25, 0.5658], ["Si", "4c", 0.2779, 0.25, 0.8776]], "relaxed_in": "r²SCAN", "before_relaxation": {"source": "a calculated one from the Open Quantum Materials Database", "space_group": "Pnma", "cell": {"a": 6.02, "b": 3.609, "c": 7.045}, "sites": [["Mo", "4c", 0.0218, 0.25, 0.1707], ["Ni", "4c", 0.1516, 0.25, 0.5662], ["Si", "4c", 0.2762, 0.25, 0.8781]]}}, "values": {"formation_energy_eV_per_atom": -0.483, "energy_above_hull_meV_per_atom": 29, "cohesive_energy_eV_per_atom": 5.47, "band_gap_eV": 0.0, "states_at_fermi_level_per_eV_per_atom": 0.55, "unenhanced_sommerfeld_coefficient_mJ_per_K2_per_mol_of_atoms": 1.29, "density_g_per_cm3": 8.06, "volume_Å3_per_atom": 12.55, "magnetic_order": "none", "dimensions_of_bonding": 3, "is_polar": false, "nearest_neighbours_Å": {"Ni–Si": 2.26, "Mo–Si": 2.56}, "neighbours": {"Mo": "5 Si (3 at 2.56 and 2 at 2.60 Å), 6 Ni at 2.76 to 2.88 Å and 4 Mo (2 at 2.99 and 2 at 3.21 Å)", "Ni": "4 Si (2 at 2.26, 1 at 2.28 and 1 at 2.31 Å), 2 Ni at 2.71 Å and 6 Mo at 2.76 to 2.88 Å [distorted cuboctahedron]", "Si": "4 Ni (2 at 2.26, 1 at 2.28 and 1 at 2.31 Å) and 5 Mo (3 at 2.56 and 2 at 2.60 Å)"}, "shortest_distances_of_other_pairs_Å": {"Si–Si": 3.49}, "lowest_mixture_of_other_formulas": [{"formula": "Ni2Si", "space_group": "Pnma", "share_of_atoms": 0.5, "formation_energy_eV_per_atom": -0.529, "structure_is_from": "the Materials Project"}, {"formula": "Mo5Si3", "space_group": "I4/mcm", "share_of_atoms": 0.333, "formation_energy_eV_per_atom": -0.399, "structure_is_from": "the Materials Project"}, {"formula": "Mo3Si", "space_group": "Pm-3n", "share_of_atoms": 0.167, "formation_energy_eV_per_atom": -0.329, "structure_is_from": "the Materials Project"}], "energy_above_that_mixture_meV_per_atom": -30}, "notes_on_the_results": {"notes": ["The crystal lies 29 meV per atom above another structure of this formula, one from our own calculations in space group Cmcm. That structure has a formation energy of −0.512 eV per atom and 12.1 Å³ per atom, and is listed with 12 atoms in its primitive cell. On its own mesh of k-points, that structure's gap is zero in r²SCAN.", "The relaxed crystal is itself among the listed phases, one from OQMD.", "No lower state came from starting with parallel or opposed spins."]}, "run_times": {"relaxation_and_ground_state": ["The learned potential PET-OMat, first guess at the structure, which DFT may not use (12 atoms): 9 s on 4 vCPUs (AMD EPYC).", "r²SCAN single point, 10 runs (12 atoms): from 10 s (224 k-points, light settings) to 28 s (224 k-points, spin-polarised, light settings) on 4 vCPUs (AMD EPYC), summing to 3.2 min.", "r²SCAN single point, 3 runs (spin-polarised, light settings): from 10 s (12 atoms, 224 k-points) to 47 s (24 atoms, 120 k-points) on 16 vCPUs (AMD EPYC), summing to 75 s.", "r²SCAN relaxation (12 atoms, 240 k-points, 6 steps): 13 s on 16 vCPUs (AMD EPYC).", "r²SCAN single point with band energies (12 atoms, 320 k-points, bands at 256 k-points): 13 s on 16 vCPUs (AMD EPYC).", "Together these used 40 vCPU-minutes."]}}